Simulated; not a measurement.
{"formula": "W2MoSe2S4", "space_group": "P3m1", "property": "electric field gradients and quadrupole couplings", "method": {"name": "r²SCAN+rVV10", "program": "dft", "known_error": "In our tests on 74 crystals, 83 quadrupole couplings of various elements lay typically 10% from the measured ones, and within 25% four times in five, though small ones can be far off."}, "notes": ["The gradients are for atoms at rest. Vzz is the tensor's principal value of largest size. A coupling is the size of eQVzz/h, for the isotope's tabulated quadrupole moment Q (Stone, IAEA, INDC(NDS)-0833, 2021). A site's number counts its element's sites in the structure's order.", "Spin–orbit coupling is left out, which can move the gradients at and beside W. In our tests it moved some heavy elements' by next to nothing, and Bi's in Bi₂Se₃ by over half.", "We haven't compared a gradient at W1 and W2 with measurement, so the known error doesn't cover it.", "The remaining notes are on the crystal's structure and ground state.", "With spin–orbit coupling a gap in r²SCAN+rVV10 is usually too narrow, so it needn't be nearer the real one than the gap without."], "caution": "The crystal's structure or ground state is in some doubt; see the notes after the results.", "structure": {"cell": {"a": 3.212, "c": 19.63}, "sites": [["W", "1a", 0, 0, 0], ["W", "1b", "1/3", "2/3", 0.3276], ["Mo", "1a", 0, 0, 0.6541], ["Se", "1a", 0, 0, 0.2411], ["Se", "1a", 0, 0, 0.4141], ["S", "1b", "1/3", "2/3", 0.0789], ["S", "1b", "1/3", "2/3", 0.5755], ["S", "1b", "1/3", "2/3", 0.7327], ["S", "1b", "1/3", "2/3", 0.9211]], "relaxed_in": "r²SCAN+rVV10", "starting_structure": "a calculated one from the Alexandria database"}, "values": {"sites": {"W1": {"Vzz_1e21_V_per_m2": -18.4, "asymmetry": 0.0}, "W2": {"Vzz_1e21_V_per_m2": -14.0, "asymmetry": 0.0}, "Mo": {"Vzz_1e21_V_per_m2": -8.17, "asymmetry": 0.0, "isotope": "95Mo", "quadrupole_coupling_size_MHz": 4.34, "highest_NQR_line_MHz": 1.3}, "Se1": {"Vzz_1e21_V_per_m2": -6.99, "asymmetry": 0.0}, "Se2": {"Vzz_1e21_V_per_m2": -6.9, "asymmetry": 0.0}, "S1": {"Vzz_1e21_V_per_m2": -5.05, "asymmetry": 0.0, "Vzz_axis": "along c", "isotope": "33S", "quadrupole_coupling_size_MHz": 8.47, "highest_NQR_line_MHz": 4.24}, "S2": {"Vzz_1e21_V_per_m2": -5.66, "asymmetry": 0.0, "Vzz_axis": "along c", "isotope": "33S", "quadrupole_coupling_size_MHz": 9.51, "highest_NQR_line_MHz": 4.75}, "S3": {"Vzz_1e21_V_per_m2": -5.92, "asymmetry": 0.0, "Vzz_axis": "along c", "isotope": "33S", "quadrupole_coupling_size_MHz": 9.94, "highest_NQR_line_MHz": 4.97}, "S4": {"Vzz_1e21_V_per_m2": -5.26, "asymmetry": 0.0, "Vzz_axis": "along c", "isotope": "33S", "quadrupole_coupling_size_MHz": 8.83, "highest_NQR_line_MHz": 4.41}}}, "ground_state": {"method": "r²SCAN+rVV10", "program": "dft", "energy_above_hull_meV_per_atom": 41, "magnetic_order": "none"}, "notes_on_the_results": {"notes": ["By Löwdin's projections, S2's p orbital along the axis of Vzz holds 1.55 electrons, and the two across it 1.39 each on average; S3's p orbital along the axis of Vzz holds 1.56 electrons, and the two across it 1.38 each on average; S4's p orbital along the axis of Vzz holds 1.56 electrons, and the two across it 1.40 each on average. These counts move charge from anions to cations, so they compare only between sites with like neighbours, and to about 0.03 electron. In our tests an imbalance of under 0.2 electron followed the gradient poorly.", "The remaining notes are on the crystal's structure and ground state.", "Another structure of this formula, one from the Materials Project in space group P-6m2, lies 6 meV per atom below the crystal.", "At its size, the gap in r²SCAN+rVV10 is typically 20 to 40% too narrow, by our tests, and can be under half the real one."]}, "run_times": {"this_property": ["r²SCAN+rVV10 single point with electric field gradients (9 atoms, 288 k-points): 18 s on 4 vCPUs (AMD EPYC).", "r²SCAN+rVV10 single point (9 atoms, 288 k-points): 31 s on 4 vCPUs (Intel Xeon).", "Together these used 3.3 vCPU-minutes."]}}